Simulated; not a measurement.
{"material": "amorphous Al₀.₇Sm₀.₃O₁.₅ on GaN", "family": "amorphous insulators on GaN and silicon carbide", "design": {"channel": "GaN", "host": "Al", "guest": "Sm", "share": 0.3, "nitrogen": 0}, "what": "one cell of amorphous Al₀.₇Sm₀.₃O₁.₅", "formula": "Al32Sm14O69", "method": "Quenched from the melt with the learned potential PET-MAD, which also gave the vibrations, and relaxed with its cell in r²SCAN (our DFT code). The gap with vibrations is from one snapshot, so its difference from the gap at rest is noisy. A gap is at Γ. It passes over one filled level for every 20 anions, and up to as many empty ones that are spread over fewer than ten atoms. Our DFT code is version 0.2.0, and VASP is version 6.6.1, in our patched build r10. PET-MAD gives forces in two ways, as the gradient of its energy and by a quicker direct prediction, which needn't agree with it. This cell was quenched with the gradient, and the glasses in the method's own check against measurements with the direct forces. The optical permittivity is from r²SCAN in VASP.", "check_against_measurements": {"summary": "Barriers for holes were compared with 18 photoemission values from three groups, mostly of simple oxides on GaN. A change of insulator within one group's values was 0.63 eV off, against 1.03 eV for predicting no change, but among the metal oxides alone it was hardly better than predicting no change. Barriers for electrons failed the same check (1.6 eV off, no better than no change), and oxynitrides, the interface's own dipole and the other properties are unchecked.", "properties": {"barrier for holes": {"bar": "missed, with an error in a change of 0.63 eV, where 0.5 was allowed and predicting no change gives 1.03", "least_change_taken_as_resolved": "0.65 eV"}}, "failed": {"barrier for electrons": "an error in a change of 1.63 eV, against a bar of 0.50 and 1.60 for predicting no change"}}, "known_limit": "Against 12 measured cases on GaN and SiC, ten of this method's conduction edges were within about 0.8 eV, as often high as low. MgO's was about 3 eV too low, and that of an oxide of Al and Ti 1.5 eV too high. So a change in the barrier for electrons between insulators was no better than predicting none. Where our DFT code holds a lanthanide's 4f shell in the core, it uses pslibrary's PAW files with an added f projector. That projector was set by agreement with VASP, so a repeat in VASP isn't wholly independent.", "caveats": ["The learned potential treated Sm as Y. DFT has Sm with its 4f shell in the core, so the edges leave out any 4f levels.", "By our own rule, a cell is partly crystallised if its cations' strongest Bragg peak is over half a perfect crystal's. Glassy ones have 0.15 to 0.4 of it, and some lie between.", "The hybrid's gaps of these glasses can miss those of real films by about 2 eV either way. Silica's is 9.9 eV against a measured 8.9 (Afanas'ev and Stesmans, 2000), and MgO's barriers on GaN are 2.3 eV for holes and 0.1 for electrons, against a measured 1.2 and 2.8 (Supardan and colleagues, 2019)."], "quench_ps": 13.8, "partly_crystallised": false, "density_g_cm3": 4.595, "optical_permittivity_zz": 3.141, "gap_ev": {"r2scan": 4.412, "hse06": 5.421, "dielectric_dependent_pbe0": 6.814, "dielectric_dependent_pbe0_with_vibrations": 6.548}, "cations": {"Al": {"anions_around": 4.312, "median_bond_angstrom": 1.789}, "Sm": {"anions_around": 6.929, "median_bond_angstrom": 2.405}}, "largest_force_left_ev_angstrom": 0.032, "structure_from_learned_potential": {"lattice_angstrom": [[11.293, 0.0, 0.0], [0.0, 11.293, 0.0], [0.0, 0.0, 11.293]], "sites_fractional": [["O", 0.9764, 0.7053, 0.7242], ["Sm", 0.1205, 0.8119, 0.1338], ["Sm", 0.1319, 0.2782, 0.8777], ["O", 0.0345, 0.494, 0.2344], ["O", 0.5106, 0.4072, 0.9517], ["O", 0.5717, 0.583, 0.3142], ["O", 0.1911, 0.9688, 0.7875], ["Al", 0.4658, 0.4491, 0.0954], ["O", 0.3515, 0.3817, 0.1665], ["O", 0.4419, 0.3804, 0.7096], ["O", 0.9387, 0.3811, 0.661], ["O", 0.0239, 0.573, 0.4802], ["O", 0.8229, 0.4181, 0.0989], ["O", 0.6528, 0.8943, 0.6894], ["O", 0.3295, 0.2408, 0.8888], ["Al", 0.5046, 0.6089, 0.4514], ["Sm", 0.9869, 0.9253, 0.3878], ["O", 0.1443, 0.0316, 0.2936], ["O", 0.7997, 0.148, 0.1097], ["Sm", 0.9867, 0.0697, 0.1166], ["Al", 0.801, 0.3801, 0.5931], ["Al", 0.9258, 0.0704, 0.7734], ["Al", 0.8401, 0.1772, 0.3778], ["Sm", 0.5388, 0.9232, 0.0456], ["Al", 0.3255, 0.8877, 0.7982], ["O", 0.1794, 0.3734, 0.7138], ["Al", 0.6793, 0.1397, 0.8913], ["Al", 0.684, 0.692, 0.2744], ["Al", 0.8527, 0.2756, 0.0388], ["O", 0.1962, 0.2672, 0.2685], ["O", 0.3156, 0.749, 0.8582], ["O", 0.9013, 0.6451, 0.0519], ["O", 0.2419, 0.5095, 0.328], ["O", 0.3221, 0.855, 0.1979], ["O", 0.7998, 0.0228, 0.4037], ["Al", 0.9536, 0.8194, 0.6241], ["O", 0.686, 0.9825, 0.9232], ["O", 0.676, 0.5655, 0.9673], ["O", 0.4724, 0.4668, 0.5075], ["Sm", 0.2022, 0.0401, 0.6008], ["O", 0.044, 0.1628, 0.7192], ["Al", 0.6942, 0.8562, 0.8342], ["O", 0.3436, 0.0174, 0.4186], ["O", 0.0525, 0.5579, 0.8802], ["Al", 0.3271, 0.6201, 0.7825], ["O", 0.5725, 0.0053, 0.4706], ["O", 0.1536, 0.3999, 0.045], ["O", 0.4134, 0.9791, 0.8875], ["Al", 0.5335, 0.629, 0.9329], ["Al", 0.6649, 0.9506, 0.3523], ["Al", 0.9008, 0.537, 0.1654], ["Al", 0.4554, 0.1277, 0.469], ["O", 0.8259, 0.6157, 0.2895], ["O", 0.4841, 0.5896, 0.7864], ["O", 0.5845, 0.2125, 0.5438], ["Al", 0.9642, 0.6951, 0.8876], ["O", 0.3462, 0.1814, 0.5779], ["Al", 0.0058, 0.2454, 0.5875], ["Al", 0.1023, 0.1805, 0.3639], ["O", 0.2539, 0.601, 0.6451], ["O", 0.6756, 0.7527, 0.1337], ["Sm", 0.7255, 0.0578, 0.6015], ["Sm", 0.5261, 0.8367, 0.5595], ["O", 0.9645, 0.0117, 0.907], ["O", 0.6626, 0.3995, 0.672], ["Al", 0.1037, 0.5789, 0.3467], ["Al", 0.347, 0.2399, 0.2367], ["O", 0.2037, 0.6317, 0.1023], ["O", 0.5832, 0.7754, 0.9168], ["O", 0.8475, 0.233, 0.5289], ["O", 0.1501, 0.985, 0.0471], ["O", 0.8835, 0.7645, 0.4933], ["Sm", 0.0609, 0.5278, 0.6834], ["O", 0.4583, 0.2434, 0.3493], ["Al", 0.3894, 0.3828, 0.8573], ["O", 0.8125, 0.7626, 0.883], ["Sm", 0.2336, 0.7471, 0.5192], ["O", 0.7794, 0.4893, 0.4847], ["O", 0.5951, 0.3866, 0.1575], ["Sm", 0.6215, 0.1745, 0.175], ["O", 0.0454, 0.0969, 0.4933], ["O", 0.5781, 0.6472, 0.5822], ["O", 0.0693, 0.7917, 0.9437], ["Sm", 0.3468, 0.669, 0.2286], ["O", 0.4564, 0.6034, 0.0716], ["Al", 0.1701, 0.5403, 0.9822], ["O", 0.5535, 0.1695, 0.7877], ["O", 0.6522, 0.7997, 0.3823], ["Al", 0.5433, 0.5111, 0.6588], ["O", 0.9595, 0.8962, 0.2046], ["Al", 0.0992, 0.9388, 0.9093], ["O", 0.1156, 0.2989, 0.4853], ["O", 0.3485, 0.8735, 0.6396], ["O", 0.6109, 0.99, 0.2161], ["O", 0.1431, 0.731, 0.3341], ["O", 0.3735, 0.1017, 0.1784], ["Al", 0.1842, 0.4125, 0.1999], ["Al", 0.2981, 0.996, 0.2676], ["Al", 0.5571, 0.277, 0.6785], ["Al", 0.4389, 0.1304, 0.8935], ["O", 0.786, 0.1399, 0.7691], ["Al", 0.7561, 0.6954, 0.0142], ["O", 0.964, 0.1841, 0.2893], ["O", 0.9894, 0.2352, 0.992], ["Sm", 0.2875, 0.3638, 0.5568], ["O", 0.5479, 0.1327, 0.0044], ["O", 0.4005, 0.7181, 0.4265], ["O", 0.093, 0.8682, 0.5574], ["Sm", 0.6046, 0.3858, 0.3718], ["Al", 0.6756, 0.417, 0.0162], ["O", 0.7259, 0.2883, 0.9433], ["O", 0.8939, 0.9579, 0.6658], ["Al", 0.8713, 0.6133, 0.4466], ["O", 0.7191, 0.2505, 0.3252], ["O", 0.2911, 0.5034, 0.8833]]}, "structure_after_r2scan": {"lattice_angstrom": [[11.376, -0.103, 0.1], [-0.103, 11.467, -0.013], [0.1, -0.013, 11.282]], "sites_fractional": [["O", 0.9885, 0.7046, 0.7286], ["Sm", 0.1186, 0.8113, 0.1389], ["Sm", 0.1408, 0.2432, 0.8826], ["O", 0.0338, 0.4973, 0.2344], ["O", 0.5119, 0.42, 0.9524], ["O", 0.5727, 0.5896, 0.3148], ["O", 0.1998, 0.9834, 0.79], ["Al", 0.4678, 0.4573, 0.099], ["O", 0.3519, 0.3889, 0.1701], ["O", 0.4366, 0.3871, 0.7111], ["O", 0.9317, 0.3696, 0.663], ["O", 0.025, 0.5718, 0.4844], ["O", 0.8238, 0.4232, 0.1077], ["O", 0.6518, 0.8915, 0.6968], ["O", 0.3498, 0.2351, 0.8865], ["Al", 0.5012, 0.6033, 0.4521], ["Sm", 0.9671, 0.9236, 0.3961], ["O", 0.1363, 0.0349, 0.2898], ["O", 0.7874, 0.1439, 0.0776], ["Sm", 0.9798, 0.0683, 0.1175], ["Al", 0.7945, 0.3743, 0.5969], ["Al", 0.9274, 0.0611, 0.7726], ["Al", 0.8294, 0.1748, 0.378], ["Sm", 0.5388, 0.9125, 0.0422], ["Al", 0.3266, 0.8942, 0.7872], ["O", 0.1765, 0.3612, 0.7283], ["Al", 0.7163, 0.1285, 0.9302], ["Al", 0.6868, 0.6971, 0.2791], ["Al", 0.853, 0.2851, 0.0424], ["O", 0.1899, 0.27, 0.2683], ["O", 0.3111, 0.7521, 0.831], ["O", 0.905, 0.6509, 0.0576], ["O", 0.237, 0.5044, 0.3338], ["O", 0.3217, 0.8652, 0.2029], ["O", 0.7863, 0.0256, 0.4064], ["Al", 0.952, 0.8153, 0.6326], ["O", 0.7005, 0.9685, 0.9326], ["O", 0.6855, 0.5664, 0.9689], ["O", 0.4708, 0.4621, 0.504], ["Sm", 0.2007, 0.0486, 0.5904], ["O", 0.0397, 0.1548, 0.7113], ["Al", 0.7046, 0.8505, 0.8352], ["O", 0.3297, 0.0499, 0.4101], ["O", 0.055, 0.5638, 0.8919], ["Al", 0.3334, 0.6149, 0.7808], ["O", 0.5556, 0.0064, 0.4699], ["O", 0.1614, 0.3952, 0.0458], ["O", 0.4218, 0.9749, 0.8773], ["Al", 0.5432, 0.6191, 0.9312], ["Al", 0.6539, 0.9563, 0.3546], ["Al", 0.9016, 0.5426, 0.1694], ["Al", 0.4576, 0.1367, 0.4567], ["O", 0.8262, 0.6183, 0.2961], ["O", 0.4896, 0.5911, 0.7845], ["O", 0.5896, 0.2218, 0.5183], ["Al", 0.9718, 0.6984, 0.8925], ["O", 0.3734, 0.2023, 0.5808], ["Al", 0.9955, 0.2378, 0.5855], ["Al", 0.0936, 0.1786, 0.3606], ["O", 0.2584, 0.5819, 0.6461], ["O", 0.6814, 0.7534, 0.137], ["Sm", 0.7029, 0.0734, 0.6225], ["Sm", 0.5276, 0.8303, 0.5641], ["O", 0.9813, 0.0233, 0.9069], ["O", 0.6521, 0.3909, 0.6614], ["Al", 0.1032, 0.5761, 0.3489], ["Al", 0.3402, 0.2487, 0.2376], ["O", 0.2054, 0.6285, 0.1022], ["O", 0.5938, 0.7652, 0.9155], ["O", 0.8384, 0.2319, 0.5276], ["O", 0.155, 0.9908, 0.05], ["O", 0.8815, 0.7555, 0.5051], ["Sm", 0.0571, 0.5152, 0.6976], ["O", 0.4601, 0.2483, 0.3369], ["Al", 0.392, 0.3824, 0.8615], ["O", 0.8219, 0.7601, 0.8836], ["Sm", 0.2227, 0.7401, 0.5305], ["O", 0.7872, 0.482, 0.4863], ["O", 0.595, 0.3948, 0.1565], ["Sm", 0.5911, 0.1777, 0.1728], ["O", 0.0294, 0.0956, 0.489], ["O", 0.5823, 0.6376, 0.5775], ["O", 0.0733, 0.8008, 0.9423], ["Sm", 0.3483, 0.6739, 0.2332], ["O", 0.4615, 0.6088, 0.0712], ["Al", 0.1737, 0.5333, 0.9844], ["O", 0.5486, 0.154, 0.7463], ["O", 0.6536, 0.8068, 0.3835], ["Al", 0.5451, 0.505, 0.6582], ["O", 0.9523, 0.8912, 0.2066], ["Al", 0.1091, 0.9445, 0.9114], ["O", 0.1147, 0.287, 0.4897], ["O", 0.3418, 0.8855, 0.6277], ["O", 0.6013, 0.9915, 0.2178], ["O", 0.1472, 0.7248, 0.3368], ["O", 0.37, 0.1151, 0.1718], ["Al", 0.1832, 0.4146, 0.2003], ["Al", 0.2906, 0.0087, 0.26], ["Al", 0.5174, 0.2672, 0.6493], ["Al", 0.4579, 0.1246, 0.8716], ["O", 0.7945, 0.1336, 0.7896], ["Al", 0.7609, 0.6973, 0.0164], ["O", 0.9552, 0.184, 0.2893], ["O", 0.9911, 0.244, 0.0065], ["Sm", 0.2814, 0.3794, 0.5552], ["O", 0.562, 0.1285, 0.9846], ["O", 0.397, 0.7102, 0.4358], ["O", 0.087, 0.8739, 0.5614], ["Sm", 0.6213, 0.389, 0.373], ["Al", 0.6801, 0.4215, 0.0187], ["O", 0.7327, 0.3001, 0.9432], ["O", 0.8875, 0.947, 0.6762], ["Al", 0.8733, 0.6091, 0.4524], ["O", 0.7215, 0.244, 0.3044], ["O", 0.2968, 0.5047, 0.8858]]}, "run_times": ["r²SCAN and HSE06 on the channel's crystal in our DFT code (4 atoms): 11 s on 16 vCPUs (Intel Xeon).", "melt and quench of the insulator on the channel with PET-MAD, 10 runs (302 atoms): 640 to 1,738 s each on 16 vCPUs (AMD EPYC, Intel Xeon).", "r²SCAN relaxation of the stack in our DFT code, 10 runs (392 atoms): 414 to 1,351 s each on 16 vCPUs (Intel Xeon).", "melt, quench and vibrations of the glass with PET-MAD, on its energy's gradient, 6 runs (115 atoms): 4,129 to 4,262 s each on 4 vCPUs (AMD EPYC).", "r²SCAN relaxation of the glass in our DFT code, 6 runs (115 atoms): 127 to 180 s each on 16 vCPUs (AMD EPYC, Intel Xeon).", "levels of the glass in our DFT code, once with HSE06 and twice with dielectric-dependent PBE0, 6 runs (115 atoms): 174 to 303 s each on 16 vCPUs (AMD EPYC, Intel Xeon)."]}